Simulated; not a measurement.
{"formula": "SrB2S4", "space_group": "P2_1/c", "property": "point defect", "of": {"defect": "interstitial S"}, "method": {"name": "HSE06 supercell at one k-point, with the atoms held where r²SCAN left them after a search in PBEsol, and corrected for its size", "program": "VASP 6.6.1, with our DFT code for the band gap and the permittivities, and pydefect 0.10.1 for the correction", "known_error": "This sort of defect wasn't checked systematically, but donors' levels deeper than 0.1 eV were 0.3 eV from measured ones on average, and anion vacancies' 0.5 eV."}, "notes": ["Charges from +2 to −2 were calculated, in a supercell of 84 atoms whose images lie 10.3 Å apart. There, at one mean-value k-point, away from Γ, VASP relaxed 16 defect structures with PBEsol, and then, with r²SCAN, the best at each charge that the defect held. A relaxation stops, often at its first step in the second functional, once it is predicted to gain under 4 meV more in the first or 8 meV in the second, and that gain is counted. One that runs out of steps may have up to 50 meV left. The size correction (after Kumagai and Oba) uses a static permittivity of 8.4 to 10.9 by axis.", "VASP then ran HSE06 on six of the defect's structures and on the perfect cell, with the atoms held. Those are the states that were stable in r²SCAN or might become so, and the hybrid hasn't tested any other charge. The valence-band top is the perfect cell's highest level, moved by r²SCAN's step from its k-point to the true top, and the gap of 3.8 eV is HSE06's by our DFT code.", "Only its likeliest places were calculated, so a lower one may have been missed. Only the nearest neighbours are listed, so longer bonds may be left out.", "The remaining notes are on the crystal's structure and ground state.", "The gap in r²SCAN is typically 20 to 30% too narrow, by our tests."], "caution": "Some of these results are doubtful; see the notes after them.", "values": {"host_band_gap_eV": 3.83, "stable_charges": [2, 0, -2], "transition_levels": [{"charges": "+2/0", "above_valence_band_eV": 0.01, "below_conduction_band_eV": 3.82}, {"charges": "0/-2", "above_valence_band_eV": 3.03, "below_conduction_band_eV": 0.8}]}, "structure": {"cell": {"a": 6.512, "b": 14.204, "c": 6.12, "beta": 109.98}, "sites": [["Sr", "4e", 0.1889, 0.1032, 0.3043], ["B", "4e", 0.2709, 0.7278, 0.8202], ["B", "4e", 0.4657, 0.5839, 0.5689], ["S", "4e", 0.0857, 0.7389, 0.0062], ["S", "4e", 0.2673, 0.0075, 0.8563], ["S", "4e", 0.3708, 0.5998, 0.8301], ["S", "4e", 0.4724, 0.1957, 0.0609]], "relaxed_in": "r²SCAN", "starting_structure": "a measured one from the Crystallography Open Database"}, "ground_state": {"method": "r²SCAN", "program": "our DFT code", "energy_above_hull_meV_per_atom": 0, "magnetic_order": "none"}, "notes_on_the_results": {"notes": ["As the Fermi level rises through the gap, the defect's charge goes from +2 to 0, then −2. (+2/0) lies 0.01 eV above the valence-band top and 3.82 eV below the conduction-band bottom. It takes more than one electron at once (negative U), and there the charge +1 lies 0.23 eV higher. (0/−2) lies 3.03 eV above the valence-band top and 0.80 eV below the conduction-band bottom. It takes more than one electron at once (negative U), and there the charge −1 lies 0.37 eV higher.", "Counting from the valence-band top, the study from r²SCAN's energies, in the same gap, has (+2/0) at 0.06 eV; (0/−2) at 2.99 eV.", "At a charge of −2, it has 1 B at 1.87 Å and 1 Sr at 2.66 Å, and one B atom has moved 1.1 Å towards it. At a charge of 0, it has 1 B at 1.92 Å and 1 S at 2.02 Å, and one S atom has moved 1.1 Å away from it. At a charge of +2, it has 2 S at 2.08 to 2.11 Å.", "That near the valence-band top, and at so high a charge, (+2/0) may not lie in the gap at all, given the error of the correction for the cell's size.", "In the study in r²SCAN, the last electron at a charge of −2 is bound hardly more deeply, if at all, than one that traps itself in the perfect crystal, which gains 0.72 eV with its self-interaction avoided. So it may belong or pass to the host, and that charge may not be stable. HSE06 often makes so wide a gap too narrow, by a few tenths of an eV or, in the widest, by over 2 eV, so levels may lie further from one edge or both than is given, and one just inside the true gap may be missed."]}, "run_times": {"this_property": ["Our DFT code, r²SCAN single point (28 atoms, 20 k-points): 17 s on 4 vCPUs (AMD EPYC).", "Our DFT code, HSE06 single point with band energies (28 atoms, 12 k-points, bands at 1 k-point): 1.8 min on 16 vCPUs (AMD EPYC).", "Our DFT code, r²SCAN single point with band energies (28 atoms, 40 k-points, bands at 4 k-points): 12 s on 16 vCPUs (AMD EPYC).", "Our DFT code, r²SCAN DFPT Γ-point phonons, permittivity and Born charges with their ground state (28 atoms, 20 k-points, 80-point k-mesh for the density and further k-points of its own for the field's response): 2.5 min on 16 vCPUs (AMD EPYC).", "pydefect, finite-size charge corrections, 27 runs: 2 to 9 s each on 4 vCPUs, summing to 91 s.", "Its runs, timed or not, include those on the perfect crystal, and the semilocal search for the defect's structures."]}}